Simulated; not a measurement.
{"formula": "AgInTeS", "space_group": "Cc", "property": "phonon-limited carrier mobility", "of": {"carriers": "holes"}, "method": {"name": "An attempt at the iterated Boltzmann equation with all phonons and electron–phonon matrix elements in PBEsol at the structure given, dipoles and quadrupoles included, on bands that our own script fitted to HSE06's, with spin–orbit coupling in the bands but not in the permittivities", "program": "ABINIT 10.8.3, and our DFT code for HSE06's bands"}, "notes": ["The remaining notes are on the crystal's structure and ground state.", "r²SCAN+rVV10 puts Cu's and Ag's filled d levels too high, so such a compound's gap is typically 0.6 to 1.1 eV too narrow, and can close."], "caution": "Some of these results are doubtful; see the notes after them.", "structure": {"cell": {"a": 8.686, "b": 8.733, "c": 7.319, "beta": 124.99}, "sites": [["Ag", "4a", 0, 0.158, 0], ["In", "4a", 0.0338, 0.3859, 0.5003], ["Te", "4a", 0.1425, 0.1167, 0.7463], ["S", "4a", 0.1462, 0.3861, 0.2535]], "relaxed_in": "r²SCAN+rVV10", "starting_structure": "a calculated one from the Open Quantum Materials Database"}, "values": {"drift_mobility_300K_cm2_per_V_s": null}, "ground_state": {"method": "r²SCAN+rVV10", "program": "our DFT code", "energy_above_hull_meV_per_atom": 34, "magnetic_order": "none"}, "notes_on_the_results": {"notes": ["Te and S are ordered here on sites with like surroundings, over which a real sample may mix them at random. The mobility is the ordered model's. Order can split the bands' edges, and scattering by disorder is left out, so the disordered alloy's may be several times lower.", "No value is given, since with spin–orbit coupling, PBEsol leaves only 0.16 eV between the valence and conduction states at the band edge, and may even have them in the wrong order, and since our fit of PBEsol's bands to HSE06's misses some of HSE06's levels near the edge by too much.", "The run's numbers follow all the same, and may be far off. Its mobility at 300 K came out at 130 cm²/(V s) as a mean over directions, with principal values of 90, 92 and 210.", "The holes lie in one valley at Γ. The band's next maximum is 0.30 eV further from the gap, in one valley at the zone-boundary point k = (0, 1, 0) in the cell's reciprocal vectors.", "Averaged over the holes at 300 K, their conductivity mass is 0.65 mₑ as a mean over directions and their density-of-states mass 0.64 mₑ. The mobility and that conductivity mass imply that they lose their momentum every 48 fs.", "With PBEsol's gap widened by 0.95 eV, and without spin–orbit coupling, the electronic permittivity is 8.0 and the static one 11.3 as a mean over directions. The difference between their inverses, 0.036, and the polar phonons' energy set how strongly those of long wavelength scatter. The highest phonon has 40 meV. At shorter wavelengths the scattering keeps more of PBEsol's own screening.", "With a third as many wavevectors for the carriers, the mobility is 4% higher."], "on_the_method": {"known_error": "It leaves out defects, dopants, polarons and two-phonon scattering, and our tests, in which ten mobilities came out 0.7 to 3.2 times those measured, had no run that failed a check, as this one did."}}, "run_times": {"this_property": ["ABINIT, PBEsol search for band valleys with its ground state (8 atoms, bands with spin–orbit coupling): 45 min on 32 vCPUs (AMD EPYC).", "ABINIT, PBEsol DFPT electron–phonon coupling with its ground state and iterative Boltzmann mobilities (8 atoms, 3×3×3 q-mesh, k-meshes up to 24×24×30 near the band edge, bands with spin–orbit coupling): 3.5 h on 60 vCPUs (AMD EPYC)."]}}